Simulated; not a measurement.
{"formula": "Mg2SeS", "space_group": "P3m1", "property": "point defect", "of": {"defect": "interstitial Se"}, "method": {"name": "r²SCAN supercell at one k-point, searched from several starting structures in PBEsol, corrected for its size, and set against HSE06's band edges", "program": "VASP 6.6.1, with our DFT code for the band edges and the permittivity, and pydefect 0.10.1 for the correction"}, "notes": ["Charges from +4 to −2 were calculated, in a supercell of 48 atoms whose images lie 10.6 Å apart. There, at one mean-value k-point, away from Γ, VASP relaxed 32 defect structures with PBEsol, and then, with r²SCAN, the best at each charge that the defect held. A relaxation stops, often at its first step in the second functional, once it is predicted to gain under 4 meV more in the first or 8 meV in the second, and that gain is counted. One that runs out of steps may have up to 50 meV left. The size correction (after Kumagai and Oba) uses a static permittivity of 6.4 to 7.0 by axis.", "Each charge's spin was chosen at a k-point that splits degenerate levels, and in PBEsol unless another came close there, so a higher one may be the true one. Only its likeliest places were calculated, so a lower one may have been missed. Only the nearest neighbours are listed, so longer bonds may be left out.", "The remaining notes are on the crystal's structure and ground state.", "The gap in r²SCAN is typically 20 to 30% too narrow, by our tests."], "caution": "Some of these results are doubtful; see the notes after them.", "structure": {"cell": {"a": 4.123, "c": 6.64}, "sites": [["Mg", "1a", 0, 0, 0], ["Mg", "1b", "1/3", "2/3", 0.4769], ["Se", "1a", 0, 0, 0.6111], ["S", "1b", "1/3", "2/3", 0.1073]], "relaxed_in": "r²SCAN", "starting_structure": "a calculated one from the Open Quantum Materials Database"}, "values": {"stable_charges": null, "transition_levels": null, "formation_energy_with_fermi_level_at_valence_band_top_eV": null, "formation_energy_with_fermi_level_in_mid_gap_eV": null}, "ground_state": {"method": "r²SCAN", "program": "our DFT code", "energy_above_hull_meV_per_atom": 21, "magnetic_order": "none"}, "notes_on_the_results": {"notes": ["The band edges are HSE06's, by our DFT code, 3.9 eV apart. Aligned by the mean electrostatic potential, HSE06's valence-band top lies 0.37 eV below r²SCAN's, and its conduction-band bottom 0.04 eV below r²SCAN's, whose gap is 3.52 eV with the supercell's settings. Unless it is said below, a deep level stays put while those edges move, so its depth changes by that edge's shift.", "The defect's levels aren't settled, since at a charge of +4 the whole cell rearranged. Started from the same rearrangement, the perfect supercell gains nothing that matters in PBEsol, so the rearrangement is the defect's own, and reaches too far for this cell.", "The study goes on without counting those runs of the defect, so none of the numbers below is settled. As the Fermi level rises through the gap, the defect's charge goes from +2 to +1, then 0, then −2. (+2/+1) lies 0.64 eV above the valence-band top and 3.21 eV below the conduction-band bottom. (+1/0) lies 0.90 eV above the valence-band top and 2.96 eV below the conduction-band bottom. (0/−2) lies 2.67 eV above the valence-band top and 1.18 eV below the conduction-band bottom. It takes more than one electron at once (negative U), and there the charge −1 lies 0.45 eV higher.", "At a charge of −2, it has 6 Mg at 2.62 Å and 3 S at 3.07 Å. At a charge of 0, it has 1 S at 2.31 Å, 2 Mg at 2.58 Å and 1 Se at 2.92 Å, and one Mg atom has moved 1.3 Å away from it. At a charge of +1, with one unpaired electron and 55% of the atoms' spin on one Se, it has 1 S at 2.25 Å, 1 Mg at 2.62 Å and 1 Se at 2.89 Å, and one Mg atom has moved 1.5 Å away from it. At a charge of +2, it has 1 S at 2.20 Å, 1 Se at 2.43 Å and 1 Mg at 2.65 Å, and one Mg atom has moved 1.3 Å away from it.", "Formation energy, not settled: 1.80 eV with the Fermi level in mid-gap (0.26 eV at the valence-band top and −0.56 eV at the conduction-band bottom), under the conditions of growth that favour the defect most, with a chemical potential, counted from the element at 0 K, of −0.03 eV for Se, in equilibrium with solid MgSe from the Materials Project and solid MgSe₂ from the Materials Project. Under the conditions that favour it least, it costs 2.91 eV more. Where the energy is below zero, the defect would form until it had moved the Fermi level. These energies put the crystal 21 meV per atom above its competing phases of other formulas, which is within the functional's error, so it is taken as level with them, which narrows the chemical potentials' range or fixes them.", "At a charge of −2 the defect can capture a hole from the valence-band top, which frees 2.22 eV. Its luminescence isn't settled, since its levels aren't, so these numbers are only for information. The atoms then move, by 3.7 amu^½ Å in mass-weighted distance, and give 0.72 eV to phonons, so the emission peaks at 1.50 eV. Of that relaxation, 0.15 eV is the correction for the cell's size, mostly for the ions' polarisation beyond it. The motion and its forces are only those within the cell. By the forces that set off that motion, the phonons' mean energy is 28 meV, and so the Huang–Rhys factor is 25. That makes the band 0.34 eV wide at half its height in the cold, and 0.48 eV at 300 K. The two states' parabolas cross 0.78 eV up, which is the classical barrier to capture without light. Any error in HSE06's gap passes into these energies. This capture is at the level (−1/−2), 2.22 eV above the valence-band top and 1.63 eV below the conduction-band bottom. That isn't among the levels above, since the state at a charge of −1 misses being stable by 0.45 eV where it comes nearest. In that state, with one unpaired electron and 77% of the atoms' spin on one Se and one S, it has 6 Mg at 2.57 to 2.86 Å and 3 S at 2.71 to 3.10 Å.", "At a charge of +4 and +3 at least one starting structure didn't settle, or rearranged the whole cell, and is left out.", "These further numbers aren't settled. Another state at a charge of +4 isn't counted, since the whole cell rearranged. If it is counted, then by r²SCAN's own states, at +4, +3, +2, +1, 0, −1 and −2, the uncounted state at a charge of +4 misses being stable by 0.82 eV."], "on_the_method": {"known_error": "This sort of defect wasn't checked systematically, but donors' levels deeper than 0.1 eV were 0.4 eV from measured ones on average, and anion vacancies' 0.6 eV; formation energies were 0.5 eV off for Schottky and Frenkel pairs, nearly all in halides, and a like calculation of neutral oxygen vacancies was 0.8 eV off."}}, "run_times": {"this_property": ["Our DFT code, r²SCAN single point (4 atoms, 144 k-points): 3 s on 4 vCPUs (AMD EPYC).", "Our DFT code, HSE06 single point with band energies (4 atoms, 75 k-points, bands at 1 k-point): 10 s on 16 vCPUs (AMD EPYC).", "Our DFT code, r²SCAN single point with band energies (4 atoms, 240 k-points, bands at 4 k-points): 6 s on 4 vCPUs (AMD EPYC).", "Our DFT code, r²SCAN DFPT Γ-point phonons, permittivity and Born charges with their ground state (4 atoms, 144 k-points, further k-points of its own for the field's response): 18 s on 4 vCPUs (AMD EPYC).", "pydefect, finite-size charge corrections, 33 runs: 2 to 3 s each on 4 vCPUs (AMD EPYC), summing to 79 s.", "Its runs, timed or not, include those on the perfect crystal, and any on an element, but not those behind its hull of competing phases."]}}